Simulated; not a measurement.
{"formula": "MgWB4", "space_group": "Immm", "property": "optical response and colour of a metal", "method": {"name": "r²SCAN", "program": "dft", "known_error": "In our tests on 21 metals, its reflectance near 633 nm missed the measured one by 4 percentage points in the median, but by 19 to 28 in copper, TiN and AuAl₂, and in an earlier test by 38 in VN."}, "notes": ["The spectrum is that of independent particles, without local fields or spin–orbit coupling. The free electrons' damping isn't calculated, but taken as 0.1 eV. The transitions between bands are smeared by 0.1 eV, and their lifetimes, which would smooth peaks and dips, are left out.", "A reflectance is a flat surface's at normal incidence, and the colour is that of its mirror reflection in daylight. They and ε are means over polarisations. The film is free-standing and has that mean ε, and the sunlight is AM1.5G. The sphere is far smaller than the wavelength, and a value for a range is a mean over photon energy.", "The lowest plasmon is taken as the first energy at which ε₁ rises through zero with an ε₂ under 2, or under 5 if that zero is sharp. The strongest peak of energy loss can lie far higher. Over 8 eV ε₁ often grazes zero, so the plasmon can be many eV wide, and another zero could have counted. Its energy hasn't been tested against measurement."], "values": {"unscreened_plasma_energy_of_free_electrons_eV": 4.52, "least_unscreened_plasma_energy_over_polarisations_eV": 3.25, "polarisation_of_plasmon_and_onset": "along b", "lowest_plasmon_eV": 23.52, "interband_onset_eV": null, "reflectance_percent": {"450 nm": 39, "550 nm": 44, "633 nm": 52, "650 nm": 54}, "permittivity_at_633_nm": {"ε1": -2.0, "ε2": 9.5}, "interband_ε2": {"0.5 eV": 59, "0.75 eV": 43, "1 eV": 32, "1.25 eV": 26, "1.5 eV": 21, "2 eV": 9.2, "3 eV": 7.8, "5 eV": 9.2}, "plasmonic_quality_−ε1/ε2_at_633_nm": 0.21, "colour_CIELAB": {"L*": 73, "a*": 2, "b*": 7, "C*": 7}, "sunlight_absorbed_by_an_opaque_piece_percent": 44, "daylight_through_a_10_nm_film_percent": 40, "width_of_hyperbolic_range_eV": 0.0, "absorption_of_a_small_sphere_in_water_um2_per_um3": {"400 to 700 nm": 20, "700 to 1350 nm": 5.1}, "mean_interband_ε2_from_800_to_2500_nm": 35}, "structure": {"cell": {"a": 3.021, "b": 5.265, "c": 6.624}, "sites": [["Mg", "2a", 0, 0, 0], ["W", "2c", 0.5, 0.5, 0], ["B", "8l", 0, 0.3378, 0.253]], "relaxed_in": "r²SCAN", "starting_structure": "a calculated one from the Open Quantum Materials Database"}, "ground_state": {"method": "r²SCAN", "program": "dft", "energy_above_hull_meV_per_atom": 14, "magnetic_order": "none"}, "notes_on_the_results": {"notes": ["The free electrons' plasma energy is 4.52 eV (3.2 along a, 5.1 along b and 5.0 along c). The plasmon is given for light polarised along b, where the crystal conducts best. That polarisation's ε₁ first rises through zero at 2.50 eV, but with an ε₂ of 6.8 that is too damped to count as a plasmon. The lowest zero that is sharp, or has little loss, is the plasmon at 23.52 eV.", "Up to 8 eV, the mean ε₂ of the transitions between bands has a local peak of 11 at 5.8 eV. For light polarised along b, the ε₂ of the transitions between bands is already over 1 at 0.3 eV, the lowest energy that is looked at, so no onset is given. A clear window, in which it stays under 1 just above the plasmon, is looked for only where the plasmon lies under 5 eV.", "At 633 nm, by axis, ε is 7.7 + 8.9i along a, −6.6 + 9.4i along b and −7.1 + 10i along c. Depending on the polarisation, it reflects 34% along a, 60% along b and 61% along c, a contrast of 27 points.", "The absorption of a small sphere of it in water has no strong, clear peak between 0.5 and 5 eV. The sphere's plasmon needs ε₁ near −3.5 and a small ε₂.", "From 0.86 eV to 3.12 eV, ε₁ is negative for one polarisation and positive for another, and that is the widest of several such stretches. But to count as hyperbolic it has to be larger in size than ε₂ in both, and no such range is 0.05 eV wide. Within that stretch it comes nearest at 1.93 eV, where ε is 7.0 + 8.8i along a, −7.2 + 9.7i along b and −8.0 + 10i along c."]}, "run_times": {"this_property": ["r²SCAN single point with independent-particle optics (6 atoms, 1,215 k-points, 44 bands, k·p interpolation between the k-points): 38 s on 4 vCPUs (AMD EPYC)."]}}